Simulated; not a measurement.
{"material": "amorphous SiO₂/largely crystalline HfO₂ with an oxide layer of 75% Tc and 25% Na", "family": "dipole layers between amorphous silica and largely crystalline hafnia", "design": {"dopant": "Na", "codopant": "Tc", "share": 75}, "added_cations_1e14_per_cm2": {"Na": 1.81, "Tc": 5.44}, "method": "Learned potentials made this structure. NEP89 quenched the two films, and PET-MAD relaxed them, and then, with every mass set to 25 u, melted the middle of the stack at 5000 K, held it at 3200 K for 4.5 ps, cooled it to 1400 K in 9 ps and then to 100 K, and relaxed it. r²SCAN at 500 eV (PAW, Γ point, dipole correction) then relaxed it for up to 12 steps, towards 0.12 eV/Å. Atoms tagged 0 stayed where the potentials put them, and those tagged 2 moved as one body. The undoped stacks' and crystalline oxides' values were calculated beforehand in the DFT code, with the same PAW files. A threshold shift is the vacuum step of a blank, which is the same stack with a layer of HfO₂, less this stack's. In trials with Tc alone, no chain of bonds joined the silica to the hafnia in 8 of 11 cells. The shift of such a cell is that of two separate faces with the oxide between them, and not of a bonded gate stack.", "check_against_measurements": "This method missed its check: for six elements, differences between mean shifts were 0.32 V off, where 0.25 was allowed and predicting no change gives 0.44. That supports a large change's direction, and not its size. The other quantities are unchecked. No measured shift was compared for Na. No measured shift was compared for Tc.", "limits": "There is no silicon channel, gate metal or fixed charge, and the layer was put at the interface by hand. The potentials have no explicit long-range electrostatics. PET-MAD's energies favour large dipoles more than r²SCAN's do, so it probably exaggerates differences between layers. The slab's free faces can set its gap. The melt's height is fixed by an assumed volume for each oxide, which the added thickness mostly repeats.", "note": "This is one small glass. Its step scatters from glass to glass by 0.6 to 1.2 V, depending on the layer, so only the mean of many is a prediction. A state's shares are as the DFT code divides it among the atoms, and another division would give other shares.", "zero_of_the_shifts": "The blank only adds HfO₂ to HfO₂, which should shift nothing, yet its vacuum step lies 0.26 ± 0.05 V from that of the stack with no layer, for an unknown cause. So the zero of these shifts is unsure by about that much, and those from the blank were mostly more negative than the measured ones.", "r2SCAN": {"vacuum_step_hafnia_less_silica_eV": 0.057, "slab_gap_eV": 0.992, "highest_filled_state_shares": {"O": 0.93, "Si": 0.0, "Hf": 0.07, "Tc": 0.0, "Na": 0.0}, "lowest_empty_state_shares": {"O": 0.46, "Si": 0.0, "Hf": 0.04, "Tc": 0.5, "Na": 0.0}, "threshold_shift_V": -1.616, "largest_force_left_eV_per_angstrom": 0.307, "dopants": {"Na": {"effective_coordination_number": 3.68, "oxygen_bond_angstrom": 2.351, "share_of_its_oxygens_on_Si": 0.44, "share_of_its_oxygens_on_Hf": 0.0}, "Tc": {"effective_coordination_number": 4.05, "oxygen_bond_angstrom": 1.732, "share_of_its_oxygens_on_Si": 0.04, "share_of_its_oxygens_on_Hf": 0.44}}, "Si_O_Si_bridges": 48, "oxygens_on_one_Si": 1, "O_O_bonds": 0}, "structure_from_the_learned_potentials": {"cell_angstrom": [10.5, 10.5, 31.0], "elements": "O O Si O O O O Si Si O O Si O O O Si O O Si Si Si O O Si O O O Si O O Si Si O O O O O Si Si O O O Si Si O O Si O O Si O O O O O O O O O Si O Si Si O O O O Si Si O O Si O Hf O Hf O Hf Hf O O Hf Hf O O O O Hf O O O O O O O Hf O Hf O Hf O Hf O O Hf O O Hf O O O Hf O Hf O O O O O Hf O O O Hf O O O O Hf Hf O Hf Hf Hf O O O Hf O O O O O Hf O O O Tc O O O Tc O O O O Tc Na O O O Tc O Na O O O O O O O Tc O Tc", "tags": "011101000101001110010010000011001100010010101110111010100001101011110111112211121121222211222112111112122111222222221111121112121221121222211222111111111111111111111111111111", "positions_angstrom": [[2.293, 9.936, 7.009], [7.866, 0.5, 9.696], [5.051, 7.476, 11.879], [2.957, 5.398, 10.525], [10.026, 10.475, 7.215], [9.393, 6.879, 12.035], [7.614, 9.796, 5.906], [3.198, 8.731, 6.415], [0.568, 2.601, 8.482], [9.18, 0.578, 13.999], [9.346, 1.275, 5.118], [4.018, 10.46, 11.449], [1.461, 1.271, 8.49], [9.196, 4.045, 5.249], [5.674, 3.2, 12.173], [6.33, 6.028, 9.596], [5.18, 6.941, 10.318], [6.15, 9.936, 8.061], [1.002, 10.329, 7.909], [6.997, 3.733, 11.427], [3.392, 6.002, 7.291], [3.493, 7.612, 7.568], [7.708, 4.93, 12.245], [0.441, 7.893, 5.615], [5.853, 1.203, 6.1], [0.282, 7.858, 7.256], [1.754, 5.787, 7.358], [6.083, 5.442, 6.557], [7.705, 6.699, 10.19], [5.156, 0.293, 10.327], [0.398, 6.431, 8.067], [9.341, 2.633, 6.038], [6.436, 4.461, 10.048], [3.743, 2.926, 10.321], [2.081, 8.043, 5.343], [0.166, 2.857, 6.94], [4.703, 9.292, 5.933], [3.024, 4.148, 9.532], [6.062, 10.117, 6.445], [10.09, 9.16, 5.034], [0.092, 3.726, 13.956], [6.029, 2.026, 8.56], [2.837, 5.478, 12.148], [9.2, 10.286, 5.809], [0.702, 9.456, 9.234], [1.511, 3.747, 9.1], [0.921, 9.955, 10.769], [9.614, 5.577, 7.471], [10.237, 0.584, 11.039], [4.119, 2.835, 11.928], [9.722, 2.455, 9.353], [6.267, 6.156, 8.0], [3.987, 6.511, 12.637], [4.55, 5.86, 6.09], [2.464, 10.393, 10.944], [10.116, 6.56, 5.103], [7.469, 5.895, 5.784], [5.995, 3.833, 6.561], [8.076, 2.392, 7.018], [6.284, 0.572, 9.232], [6.565, 7.271, 12.486], [9.087, 5.544, 5.894], [8.986, 1.488, 10.423], [3.85, 4.76, 8.261], [0.707, 8.573, 11.573], [1.329, 6.082, 12.233], [4.477, 8.999, 12.0], [0.347, 7.004, 11.346], [6.465, 2.39, 7.043], [8.06, 2.503, 11.289], [0.324, 6.642, 9.692], [7.857, 6.492, 11.841], [4.61, 4.2, 20.339], [8.059, 0.392, 21.798], [4.587, 0.42, 23.957], [8.079, 1.682, 25.536], [5.923, 9.204, 18.192], [1.009, 5.925, 21.821], [4.659, 5.332, 18.547], [6.325, 2.833, 25.965], [6.179, 4.475, 22.331], [8.177, 6.114, 21.692], [9.825, 4.268, 24.434], [9.832, 9.851, 22.255], [4.586, 5.67, 23.951], [9.832, 0.392, 25.91], [1.076, 0.426, 23.952], [4.581, 6.93, 25.533], [2.879, 7.235, 22.127], [9.939, 7.02, 21.941], [9.835, 8.083, 25.963], [8.082, 8.398, 24.15], [4.584, 8.397, 24.144], [8.096, 7.087, 19.991], [8.611, 8.39, 14.445], [4.58, 1.682, 25.536], [6.362, 3.628, 18.404], [4.715, 0.425, 21.853], [3.012, 1.721, 21.775], [4.637, 5.788, 21.857], [6.527, 10.183, 14.079], [1.077, 1.683, 25.535], [0.993, 4.483, 20.316], [1.076, 3.15, 24.143], [1.078, 6.933, 25.53], [2.788, 9.741, 22.31], [6.333, 9.769, 22.398], [2.598, 3.222, 20.538], [6.336, 0.392, 25.908], [4.579, 3.144, 24.141], [2.828, 5.64, 25.895], [9.832, 9.52, 24.436], [8.075, 5.676, 23.953], [2.828, 4.263, 24.431], [8.076, 3.149, 24.145], [1.071, 5.673, 23.95], [8.043, 4.374, 20.584], [7.438, 9.801, 20.132], [6.243, 6.998, 21.706], [6.504, 0.407, 18.759], [2.814, 4.533, 22.205], [2.829, 8.08, 25.961], [5.232, 1.357, 20.021], [6.422, 3.105, 20.792], [9.721, 1.794, 22.035], [6.33, 5.64, 25.909], [1.712, 7.14, 20.058], [6.329, 8.082, 25.966], [6.353, 7.864, 19.689], [6.335, 9.516, 24.439], [8.087, 0.425, 23.954], [0.958, 0.566, 21.831], [9.782, 3.224, 20.658], [6.328, 4.267, 24.435], [2.213, 0.926, 16.741], [9.827, 2.834, 25.963], [2.829, 0.391, 25.903], [8.081, 6.93, 25.537], [2.828, 2.832, 25.961], [8.149, 9.474, 11.9], [1.486, 9.65, 20.345], [1.081, 8.4, 24.139], [9.826, 5.642, 25.905], [2.832, 9.516, 24.436], [10.058, 5.543, 15.99], [9.933, 4.487, 22.289], [3.208, 6.129, 17.381], [2.523, 7.79, 17.17], [7.732, 1.42, 17.291], [7.98, 1.852, 20.095], [6.168, 6.385, 18.228], [8.108, 9.774, 13.617], [4.828, 1.269, 17.365], [0.855, 7.772, 17.129], [0.979, 1.955, 20.252], [4.322, 6.71, 19.971], [7.834, 3.157, 17.524], [0.385, 1.502, 15.039], [3.152, 3.943, 12.658], [9.299, 3.55, 18.313], [3.071, 8.516, 15.766], [0.75, 4.58, 15.289], [3.237, 3.26, 18.409], [8.612, 8.803, 9.712], [7.819, 3.862, 16.021], [2.062, 5.568, 14.81], [3.774, 2.936, 15.565], [1.251, 3.334, 16.423], [6.376, 1.761, 22.227], [3.951, 1.286, 12.412], [3.051, 8.747, 18.521], [3.385, 2.126, 16.986], [4.436, 9.161, 20.57], [2.752, 8.446, 20.677]]}, "structure_after_r2SCAN": {"cell_angstrom": [10.5, 10.5, 31.0], "elements": "O O Si O O O O Si Si O O Si O O O Si O O Si Si Si O O Si O O O Si O O Si Si O O O O O Si Si O O O Si Si O O Si O O Si O O O O O O O O O Si O Si Si O O O O Si Si O O Si O Hf O Hf O Hf Hf O O Hf Hf O O O O Hf O O O O O O O Hf O Hf O Hf O Hf O O Hf O O Hf O O O Hf O Hf O O O O O Hf O O O Hf O O O O Hf Hf O Hf Hf Hf O O O Hf O O O O O Hf O O O Tc O O O Tc O O O O Tc Na O O O Tc O Na O O O O O O O Tc O Tc", "tags": "011101000101001110010010000011001100010010101110111010100001101011110111112211121121222211222112111112122111222222221111121112121221121222211222111111111111111111111111111111", "positions_angstrom": [[2.293, 9.936, 7.009], [7.867, 0.497, 9.699], [5.031, 7.421, 11.863], [2.976, 5.315, 10.658], [10.026, 10.475, 7.215], [9.354, 6.986, 12.007], [7.614, 9.796, 5.906], [3.198, 8.731, 6.415], [0.568, 2.601, 8.482], [9.317, 0.547, 14.199], [9.346, 1.275, 5.118], [4.042, 10.417, 11.431], [1.461, 1.271, 8.49], [9.196, 4.045, 5.249], [5.714, 3.159, 12.12], [6.337, 6.011, 9.59], [5.17, 6.897, 10.301], [6.15, 9.936, 8.061], [1.002, 10.329, 7.909], [7.034, 3.722, 11.407], [3.392, 6.002, 7.291], [3.493, 7.612, 7.568], [7.745, 4.923, 12.228], [0.441, 7.893, 5.615], [5.853, 1.203, 6.1], [0.282, 7.858, 7.256], [1.754, 5.787, 7.358], [6.083, 5.442, 6.557], [7.699, 6.7, 10.183], [5.169, 0.255, 10.306], [0.398, 6.431, 8.067], [9.341, 2.633, 6.038], [6.494, 4.443, 10.02], [3.778, 2.873, 10.263], [2.081, 8.043, 5.343], [0.166, 2.857, 6.94], [4.703, 9.292, 5.933], [3.032, 4.153, 9.577], [6.062, 10.117, 6.445], [10.09, 9.16, 5.034], [0.348, 3.453, 13.747], [6.029, 2.026, 8.56], [2.789, 5.4, 12.361], [9.2, 10.286, 5.809], [0.737, 9.44, 9.223], [1.518, 3.743, 9.103], [0.949, 9.938, 10.753], [9.614, 5.577, 7.471], [10.233, 0.538, 11.019], [4.162, 2.77, 11.864], [9.722, 2.436, 9.346], [6.267, 6.156, 8.0], [4.0, 6.476, 12.645], [4.55, 5.86, 6.09], [2.482, 10.385, 10.937], [10.116, 6.56, 5.103], [7.469, 5.895, 5.784], [5.995, 3.833, 6.561], [8.076, 2.392, 7.018], [6.29, 0.57, 9.224], [6.557, 7.264, 12.461], [9.087, 5.544, 5.894], [8.996, 1.473, 10.42], [3.85, 4.76, 8.261], [0.73, 8.559, 11.555], [1.24, 6.007, 12.152], [4.48, 8.954, 11.968], [0.328, 6.998, 11.32], [6.465, 2.39, 7.043], [8.11, 2.5, 11.304], [0.288, 6.652, 9.675], [7.845, 6.49, 11.832], [4.85, 4.125, 20.084], [8.301, 0.346, 21.557], [4.808, 0.357, 23.709], [8.3, 1.619, 25.288], [6.222, 9.149, 17.958], [1.205, 5.869, 21.589], [4.848, 5.331, 18.33], [6.546, 2.77, 25.717], [6.41, 4.419, 22.078], [8.403, 6.016, 21.472], [10.046, 4.205, 24.186], [10.076, 9.796, 21.989], [4.807, 5.607, 23.704], [10.053, 0.328, 25.662], [1.296, 0.362, 23.705], [4.802, 6.866, 25.285], [3.084, 7.197, 21.938], [10.145, 6.946, 21.786], [10.055, 8.02, 25.715], [8.303, 8.335, 23.902], [4.804, 8.334, 23.897], [8.416, 7.044, 19.793], [8.263, 8.511, 14.625], [4.8, 1.619, 25.288], [6.623, 3.574, 18.109], [4.939, 0.338, 21.592], [3.25, 1.661, 21.533], [4.852, 5.703, 21.618], [6.546, 10.658, 14.281], [1.297, 1.62, 25.287], [1.227, 4.427, 20.065], [1.297, 3.086, 23.895], [1.299, 6.87, 25.282], [3.016, 9.676, 22.067], [6.549, 9.694, 22.12], [2.831, 3.164, 20.317], [6.556, 0.329, 25.66], [4.8, 3.081, 23.893], [3.049, 5.577, 25.647], [10.052, 9.457, 24.189], [8.295, 5.612, 23.705], [3.048, 4.2, 24.183], [8.297, 3.085, 23.897], [1.291, 5.61, 23.702], [8.266, 4.304, 20.324], [7.738, 9.748, 19.888], [6.446, 6.913, 21.396], [6.804, 0.35, 18.506], [3.039, 4.483, 21.954], [3.05, 8.017, 25.713], [5.485, 1.252, 19.762], [6.649, 3.041, 20.542], [9.94, 1.739, 21.764], [6.55, 5.577, 25.661], [1.84, 7.13, 19.856], [6.55, 8.019, 25.719], [6.707, 7.853, 19.493], [6.555, 9.452, 24.191], [8.308, 0.362, 23.706], [1.185, 0.506, 21.582], [10.012, 3.165, 20.382], [6.548, 4.204, 24.188], [2.555, 1.067, 16.279], [10.047, 2.771, 25.715], [3.05, 0.328, 25.656], [8.301, 6.867, 25.289], [3.049, 2.769, 25.713], [8.01, 9.684, 12.097], [1.822, 9.638, 20.065], [1.302, 8.337, 23.891], [10.046, 5.578, 25.657], [3.053, 9.453, 24.188], [10.306, 5.598, 15.403], [10.146, 4.424, 22.024], [3.553, 6.1, 16.958], [2.961, 7.79, 16.7], [8.016, 1.372, 17.022], [8.206, 1.795, 19.822], [6.391, 6.324, 18.126], [8.021, 9.968, 13.815], [5.164, 1.206, 17.1], [1.307, 7.776, 16.415], [1.217, 1.899, 20.011], [4.327, 6.605, 19.76], [8.101, 3.104, 17.259], [0.719, 1.374, 14.9], [3.182, 3.793, 12.634], [9.566, 3.488, 18.063], [3.716, 8.535, 15.4], [0.996, 4.549, 14.873], [3.483, 3.169, 18.177], [8.606, 8.835, 10.019], [8.121, 3.808, 15.755], [2.354, 5.45, 14.171], [4.252, 3.151, 15.458], [1.543, 3.603, 16.191], [6.6, 1.699, 21.971], [4.016, 1.229, 12.391], [3.284, 8.672, 18.138], [3.79, 2.148, 16.722], [4.643, 9.048, 20.303], [2.96, 8.342, 20.479]]}, "run_times": ["melt and quench of 2 cells with the learned potential PET-MAD, 64 runs (174 atoms): 2,402 to 5,936 s each on 4 vCPUs (AMD EPYC, Intel Xeon).", "r²SCAN relaxation, 128 runs (174 atoms): 200 to 1,229 s each on 16 vCPUs (AMD EPYC, Intel Xeon).", "HSE06 single point, 3 runs (174 atoms): 1,116 to 1,695 s each on 16 vCPUs (Intel Xeon)."]}